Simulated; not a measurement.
{"formula": "Fe2SbBr8", "space_group": "C2/m", "property": "orbital make-up of the electronic states", "method": {"name": "r²SCAN+U+rVV10 (U = 2.5 eV on Fe), with Löwdin's projections of the states", "program": "our DFT code", "known_error": "In our tests on eleven compounds of Cr to Ni, VASP's U, which acts on other orbitals than our DFT code's, gave the d states 1 to 9 points more of the valence edge, in one made the lowest empty state another band's, and moved the d states' centre up by up to 0.4 eV and the anion's p down by up to 0.6 in the five where those were compared, while another choice of orbitals often changes a share by 10 to 60% of itself."}, "notes": ["Our DFT code projects the states on free atoms' orbitals, made orthogonal by Löwdin's method, and our own script averages over energy, so counts and shares are approximate.", "A shell's centre is the mean energy of the middle 80% of its filled states, over all its element's atoms, and its marks are the means around their 10% and 90% points. Its count includes its share of the bonds, so a formally empty shell has one too.", "Energies are from the valence-band top, and states are counted down to −12 eV, or −17 for Sb 5s, Sb 5p and Br 4p. A shell may have gaps between its marks, so its centre is a mean and needn't be a level. Weight in a distant band can pull a mark far out, and the centre too.", "The U lowers the filled states of the shell that it acts on and raises the empty ones, so these figures depend on its size.", "The shares of the highest filled and the lowest empty state are means over any states that are degenerate with them. Those within 0.3 eV can differ, since a flatter band nearby can outweigh that state.", "The rest of the states lies in shells that aren't named, such as most elements' outer s, or in no orbital, as between the atoms. Most metals' empty p shells aren't projected on, so their neighbours' counts and shares take in part of that weight.", "These states are calculated without spin–orbit coupling, which would split Br 4p and Sb 5p.", "The remaining notes are on the crystal's structure and ground state.", "In our tests on five chlorides and bromides, the gap in r²SCAN with a U was up to 1.5 eV too narrow.", "r²SCAN+U+rVV10 can choose the wrong magnetic order, or give one to a crystal that really has none."], "caution": "The crystal's structure or ground state is in some doubt; see the notes after the results.", "structure": {"cell": {"a": 13.729, "b": 7.741, "c": 6.503, "beta": 91.9}, "sites": [["Fe", "4i", 0.1813, 0, 0.5966], ["Sb", "2a", 0, 0, 0], ["Br", "4i", 0.1774, 0, 0.221], ["Br", "4i", 0.3435, 0, 0.7124], ["Br", "8j", 0.083, 0.2355, 0.7426]], "relaxed_in": "r²SCAN+U+rVV10 (U = 2.5 eV on Fe)", "starting_structure": "a calculated one from the Alexandria database"}, "values": {"filled_shells": {"Fe 3d": {"electrons_per_atom": 6.2, "centre_eV": -4.46, "lower_mark_eV": -5.7, "upper_mark_eV": -0.9}, "Sb 5s": {"electrons_per_atom": 1.9, "centre_eV": -8.36, "lower_mark_eV": -12.6, "upper_mark_eV": -0.9}, "Sb 5p": {"electrons_per_atom": 2.2, "centre_eV": null, "lower_mark_eV": null, "upper_mark_eV": -2.9}, "Br 4p": {"electrons_per_atom": 5.4, "centre_eV": -2.28, "lower_mark_eV": -4.5, "upper_mark_eV": -0.8}}, "shares_within_0.3_eV_of_the_valence_band_top_percent": {"Fe 3d": 57, "Br 4p": 34, "Sb 5s": 6, "Sb 5p": 2, "the rest": 2}, "shares_within_0.3_eV_of_the_conduction_band_bottom_percent": {"Br 4p": 52, "Fe 3d": 36, "Sb 5s": 11, "the rest": 1}, "shares_of_the_highest_filled_state_percent": {"Fe 3d": 45, "Br 4p": 43, "Sb 5s": 9, "Sb 5p": 1, "the rest": 2}, "shares_of_the_lowest_empty_state_percent": {"Br 4p": 52, "Fe 3d": 38, "Sb 5s": 9, "Sb 5p": 1, "the rest": 1}}, "ground_state": {"method": "r²SCAN+U+rVV10", "program": "our DFT code", "energy_above_hull_meV_per_atom": 94, "magnetic_order": "antiferromagnetic"}, "notes_on_the_results": {"notes": ["Part of Sb 5p lies far down, among the s bands, which pull its lower mark down to −14.4 eV, and can pull its centre too, which comes out at −5.31 eV, so neither is given as a value.", "The remaining notes are on the crystal's structure and ground state.", "The crystal's relaxation moved far from the starting structure.", "The electrons with a U may settle in several states, and this is the lowest that a search found in this cell."]}, "run_times": {"this_property": ["Our DFT code, r²SCAN+U+rVV10 single point with density of states (22 atoms, 75 k-points, 405-point k-mesh for the density of states, spin-polarised): 3.0 min on 16 vCPUs (Intel Xeon)."]}}